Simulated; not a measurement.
{"formula": "CeCu3Fe4O12", "space_group": "Im-3", "property": "Bader charges", "method": {"name": "r²SCAN+U (U = 1 eV on Ce and 2.5 eV on Fe), with Bader's analysis of the density", "program": "our DFT code", "known_error": "In our tests on over 100 crystals, our DFT code's and VASP's mean charges of an element differed by 0.01 e in the median, and by about 0.3 e at most, in perchlorates, where our DFT code's match a calculation with all the electrons."}, "notes": ["A Bader charge is not an oxidation state: in a salt it's usually smaller, and in an alloy it also counts how the atoms share the space.", "Our own script averages the atoms' charges, and gives any maximum of the density on a bond between two like atoms of a non-metal or metalloid to those atoms.", "Electrons between the atoms, as in an electride, count as an atom's unless the density has a maximum there.", "The remaining notes are on the crystal's structure and ground state.", "r²SCAN binds monovalent Cu in oxides too weakly against divalent Cu and the metal, by about 0.1 eV for each Cu atom in our test against measurement. So it makes Cu₂O unstable against CuO and Cu, though the real one is stable.", "r²SCAN+U can choose the wrong magnetic order, or give one to a crystal that really has none."], "caution": "The crystal's structure or ground state is in some doubt; see the notes after the results.", "values": {"mean_charges_e": {"Ce": 2.36, "Cu": 1.26, "Fe": 1.92, "O": -1.15}, "mean_basin_volumes_Å3": {"Ce": 14.6, "Cu": 9.4, "Fe": 7.2, "O": 10.9}}, "structure": {"cell": {"a": 7.4}, "sites": [["Ce", "2a", 0, 0, 0], ["Cu", "6b", 0, 0.5, 0.5], ["Fe", "8c", 0.25, 0.25, 0.25], ["O", "24g", 0, 0.1659, 0.3052]], "relaxed_in": "r²SCAN+U (U = 1 eV on Ce and 2.5 eV on Fe)", "starting_structure": "a calculated one from the Materials Project"}, "ground_state": {"method": "r²SCAN+U", "program": "our DFT code", "energy_above_hull_meV_per_atom": 44, "magnetic_order": "antiferromagnetic"}, "notes_on_the_results": {"notes": ["The remaining notes are on the crystal's structure and ground state.", "Against the structure on which the magnetic orders were first compared, the lowest one's relaxation shifts atoms by up to 0.06 Å.", "The ground state's Fermi level lies about 0.1 eV above a gap of about 0.6 eV, with 2 electrons between them for every 40 atoms.", "The crystal comes out as a metal with its U, which suits insulators: a U favours moments, and an order of charges or orbitals that would open a gap can be missed."]}, "run_times": {"this_property": ["Our DFT code, r²SCAN+U single point with Bader charges (40 atoms, 250 k-points, spin-polarised): 3.5 min on 16 vCPUs (AMD EPYC)."]}}